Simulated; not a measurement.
{"formula": "InGa7Sb8", "space_group": "F-43m", "property": "vacancy", "of": {"defect": "In vacancy", "charge": 0}, "method": {"name": "r²SCAN+rVV10 supercell, relaxed in a fixed cell", "program": "dft", "known_error": "In 25 pure metals the vacancy's energy was 0.3 eV from the measured one on average and up to 1.1 eV off, and five vacancies other than O's in compounds with a gap were 0.2 to 1.1 eV too low; no alloy or metallic compound was checked, and of magnetic compounds only two oxides, whose O vacancies were 0.3 and 0.9 eV too high."}, "notes": ["It is in a supercell of 64 atoms that repeats every 12.3 Å.", "In the compound the chemical potential of In is at most its element's, and wherever it is lower, the vacancy costs less by as much.", "The search can miss a lower form, in which a neighbouring anion moves into the empty site. Our studies of charges, which also began from that form, put 8 of 47 such vacancies 0.3 to 1.2 eV lower when neutral.", "This functional tends to spread holes that may really be localised, with a distortion and a deep level, and no starting structure was made to localise a single one.", "Only the neutral defect was calculated, though in a crystal with a gap a charged one may cost less.", "The values leave out spin–orbit coupling.", "The remaining notes are on the crystal's structure and ground state.", "With spin–orbit coupling a gap in r²SCAN+rVV10 is usually too narrow, so it needn't be nearer the real one than the gap without."], "caution": "Some of these results are doubtful; see the notes after them.", "values": {"formation_energy_with_its_atom_put_in_its_element_eV": 1.82, "the_same_with_no_atom_moved_eV": 2.93, "element_as": "fcc In (space group Fm-3m)", "change_of_net_moment_muB": null}, "structure": {"cell": {"a": 12.317}, "sites": [["In", "4a", 0, 0, 0], ["Ga", "4b", 0.5, 0.5, 0.5], ["Ga", "24g", 0.0002, 0.25, 0.25], ["Sb", "16e", 0.375, 0.375, 0.375], ["Sb", "16e", 0.8707, 0.8707, 0.8707]], "relaxed_in": "r²SCAN+rVV10", "starting_structure": "an ordered model of a disordered alloy, made by putting other elements into a structure from the Materials Project or the Crystallography Open Database and relaxing it with the learned potential PET-OMat"}, "ground_state": {"method": "r²SCAN+rVV10", "program": "dft", "energy_above_hull_meV_per_atom": 10, "magnetic_order": "none"}, "notes_on_the_results": {"notes": ["Relaxing moves the nearest atoms: 4 Sb by 0.47 Å inwards.", "It has no moment in this cell, where both spins share an odd number of electrons equally, though a lone vacancy would have at least one unpaired. The crystal's gap in r²SCAN+rVV10 is 0.26 eV, and the vacancy leaves 3.0 holes in the valence band or near it. Electrons or holes crowd the band of so small a cell, and an estimate of that, 0.29 eV, has been taken off the energy. Even so, the vacancy's energy can lie 0.5 eV from a lone one's.", "A learned potential (PET-OMat) gave DFT its first guess, and found no other low minimum by pushing the atoms around this vacancy. From the undistorted crystal, DFT reached the same energy. A further starting structure for DFT had a new bond between two of the vacancy's anions. That gave no clearly lower form.", "The remaining notes are on the crystal's structure and ground state.", "In r²SCAN+rVV10, a gap as narrow as this crystal's is often half the real one, or less."]}, "run_times": {"this_property": ["The learned potential PET-OMat, relaxations of a supercell with a vacancy (63 atoms, 1 defect position): 32 s on 16 vCPUs (AMD EPYC).", "r²SCAN+rVV10 relaxation in a fixed cell, 4 runs (2×2×2 k-mesh): from 33 s (63 atoms, 4 steps) to 1.7 min (63 atoms, 8 steps) on 16 vCPUs (AMD EPYC), summing to 3.7 min.", "r²SCAN+rVV10 single point, 8 runs (63 atoms): from 22 s (2×2×2 k-mesh) to 91 s (2×2×2 k-mesh, spin-polarised) on 16 vCPUs (AMD EPYC), summing to 8.1 min.", "r²SCAN+rVV10 single point, 2 runs (16 atoms): 15 s (32 k-points) and 22 s (108 k-points) on 4 vCPUs (AMD EPYC).", "Together these used 3.3 vCPU-hours.", "Its runs, timed or not, include those on the perfect crystal, but not any shared ones behind its element's energy."]}}